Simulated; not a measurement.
{"formula": "LiMg(NH3)2(BH4)3", "space_group": "P6_3/m", "property": "Raman spectrum", "method": {"name": "harmonic modes at Γ, from force constants, Born charges and Raman tensors by perturbation theory in r²SCAN, with Placzek's formula for a powder's areas at 532 nm and 300 K, off resonance", "program": "The DFT code, with our own scripts for the modes, their symmetries and their areas", "known_error": "In our tests on 40 insulators, half of 110 measured Raman lines were met within 1.4%, and nine in ten within 7%; the line of largest area was the one that is measured strongest in 8 of 10 crystals (whose spectra we took from memory), and no efficiency was set against a measured one."}, "notes": ["Strongest means of largest area. Widths aren't calculated, and a narrow line may stand taller.", "Only a few kinds of bond are examined in naming a mode's motion, so it may also stretch others.", "The remaining notes are on the crystal's structure and ground state.", "The gap in r²SCAN is typically 20 to 30% too narrow, by our tests."], "values": {"lines_allowed_by_symmetry": 37, "strongest_line_cm-1": 2404, "strongest_line_percent_of_area": 23, "strongest_line_efficiency_1e-9_per_cm_per_sr": 140, "total_efficiency_1e-9_per_cm_per_sr": 590, "lines": [{"frequency_cm-1": 100, "symmetry": "E1g", "area_percent_of_strongest": "<1", "kinetic_energy_and_motion": "N 49%, H 26%, B 25%; shifts NH₃ groups"}, {"frequency_cm-1": 118, "symmetry": "E2g", "area_percent_of_strongest": 6, "kinetic_energy_and_motion": "Mg 40%, B 26%, N 20%"}, {"frequency_cm-1": 145, "symmetry": "E1g", "area_percent_of_strongest": 3, "kinetic_energy_and_motion": "H 52%, B 31%, N 16%"}, {"frequency_cm-1": 147, "symmetry": "E2g", "area_percent_of_strongest": "<1", "kinetic_energy_and_motion": "N 51%, H 26%; shifts NH₃ groups"}, {"frequency_cm-1": 173, "symmetry": "Ag", "area_percent_of_strongest": 4, "kinetic_energy_and_motion": "B 73%, H 25%; shifts BH₄ groups"}, {"frequency_cm-1": 189, "symmetry": "Ag", "area_percent_of_strongest": "<1", "kinetic_energy_and_motion": "H 99%; turns NH₃ groups"}, {"frequency_cm-1": 232, "symmetry": "E2g", "area_percent_of_strongest": 3, "kinetic_energy_and_motion": "B 58%, H 20%, Mg 19%; shifts BH₄ groups"}, {"frequency_cm-1": 262, "symmetry": "E1g", "area_percent_of_strongest": 8, "kinetic_energy_and_motion": "H 78%; turns BH₄ groups"}, {"frequency_cm-1": 299, "symmetry": "E2g", "area_percent_of_strongest": "<1", "kinetic_energy_and_motion": "B 52%, Mg 26%, H 20%; shifts BH₄ groups"}, {"frequency_cm-1": 322, "symmetry": "Ag", "area_percent_of_strongest": "<1", "kinetic_energy_and_motion": "B 53%, N 26%, H 21%; shifts BH₄ groups"}, {"frequency_cm-1": 363, "symmetry": "E1g", "area_percent_of_strongest": "<1", "kinetic_energy_and_motion": "H 98%; turns BH₄ groups"}, {"frequency_cm-1": 364, "symmetry": "Ag", "area_percent_of_strongest": 8, "kinetic_energy_and_motion": "N 55%, B 25%, H 20%; shifts NH₃ groups"}, {"frequency_cm-1": 511, "symmetry": "Ag", "area_percent_of_strongest": 2, "kinetic_energy_and_motion": "H 98%; turns BH₄ groups"}, {"frequency_cm-1": 524, "symmetry": "E2g", "area_percent_of_strongest": 4, "kinetic_energy_and_motion": "H 96%; turns BH₄ groups"}, {"frequency_cm-1": 593, "symmetry": "E1g", "area_percent_of_strongest": "<1", "kinetic_energy_and_motion": "H 87%; turns NH₃ groups"}, {"frequency_cm-1": 635, "symmetry": "E2g", "area_percent_of_strongest": 1, "kinetic_energy_and_motion": "H 85%; turns NH₃ groups"}, {"frequency_cm-1": 1056, "symmetry": "E1g", "area_percent_of_strongest": 7, "kinetic_energy_and_motion": "H 82%, B 18%; bends BH₄ groups"}, {"frequency_cm-1": 1084, "symmetry": "E2g", "area_percent_of_strongest": 3, "kinetic_energy_and_motion": "H 86%; bends BH₄ groups"}, {"frequency_cm-1": 1090, "symmetry": "Ag", "area_percent_of_strongest": "<1", "kinetic_energy_and_motion": "H 87%; bends BH₄ groups"}, {"frequency_cm-1": 1182, "symmetry": "Ag", "area_percent_of_strongest": 2, "kinetic_energy_and_motion": "H 88%; bends BH₄ groups"}, {"frequency_cm-1": 1192, "symmetry": "E2g", "area_percent_of_strongest": "<1", "kinetic_energy_and_motion": "H 88%; bends BH₄ groups"}, {"frequency_cm-1": 1251, "symmetry": "E1g", "area_percent_of_strongest": 5, "kinetic_energy_and_motion": "H 100%; bends BH₄ groups"}, {"frequency_cm-1": 1290, "symmetry": "Ag", "area_percent_of_strongest": 2, "kinetic_energy_and_motion": "H 85%; bends NH₃ groups"}, {"frequency_cm-1": 1346, "symmetry": "E2g", "area_percent_of_strongest": 5, "kinetic_energy_and_motion": "H 97%; bends BH₄ groups"}, {"frequency_cm-1": 1349, "symmetry": "Ag", "area_percent_of_strongest": 5, "kinetic_energy_and_motion": "H 97%; bends BH₄ groups"}, {"frequency_cm-1": 1650, "symmetry": "E1g", "area_percent_of_strongest": "<1", "kinetic_energy_and_motion": "H 95%; bends NH₃ groups"}, {"frequency_cm-1": 1663, "symmetry": "E2g", "area_percent_of_strongest": "<1", "kinetic_energy_and_motion": "H 95%; bends NH₃ groups"}, {"frequency_cm-1": 2347, "symmetry": "E2g", "area_percent_of_strongest": 6, "kinetic_energy_and_motion": "H 95%; stretches B–H"}, {"frequency_cm-1": 2361, "symmetry": "Ag", "area_percent_of_strongest": 65, "kinetic_energy_and_motion": "H 94%; stretches B–H"}, {"frequency_cm-1": 2404, "symmetry": "Ag", "area_percent_of_strongest": 100, "kinetic_energy_and_motion": "H 96%; stretches B–H"}, {"frequency_cm-1": 2419, "symmetry": "E2g", "area_percent_of_strongest": 21, "kinetic_energy_and_motion": "H 95%; stretches B–H"}, {"frequency_cm-1": 2446, "symmetry": "E1g", "area_percent_of_strongest": 35, "kinetic_energy_and_motion": "H 90%; stretches B–H antisymmetrically"}, {"frequency_cm-1": 2452, "symmetry": "E2g", "area_percent_of_strongest": 10, "kinetic_energy_and_motion": "H 91%; stretches B–H antisymmetrically"}, {"frequency_cm-1": 2460, "symmetry": "Ag", "area_percent_of_strongest": 45, "kinetic_energy_and_motion": "H 92%; stretches B–H antisymmetrically"}, {"frequency_cm-1": 3414, "symmetry": "Ag", "area_percent_of_strongest": 43, "kinetic_energy_and_motion": "H 98%; stretches N–H symmetrically"}, {"frequency_cm-1": 3508, "symmetry": "E1g", "area_percent_of_strongest": 19, "kinetic_energy_and_motion": "H 92%; stretches N–H antisymmetrically"}, {"frequency_cm-1": 3512, "symmetry": "E2g", "area_percent_of_strongest": 17, "kinetic_energy_and_motion": "H 92%; stretches N–H antisymmetrically"}], "optical_modes_by_where_symmetry_allows_them": {"Raman": "13Ag + 10E1g + 14E2g", "infrared": "11Au + 14E1u", "neither Raman nor infrared": "11Bg + 14Bu + 11E2u"}, "mean_electronic_permittivity": 2.43}, "structure": {"cell": {"a": 7.778, "c": 7.845}, "sites": [["Li", "2b", 0, 0, 0], ["Mg", "2c", "1/3", "2/3", 0.25], ["B", "6h", 0.0567, 0.3061, 0.25], ["N", "4f", "1/3", "2/3", 0.5205], ["H", "6h", 0.0313, 0.4496, 0.25], ["H", "6h", 0.1247, 0.7674, 0.25], ["H", "12i", 0.0221, 0.7881, 0.6216], ["H", "12i", 0.227, 0.6921, 0.5698]], "relaxed_in": "r²SCAN", "starting_structure": "a calculated one from the Open Quantum Materials Database"}, "ground_state": {"method": "r²SCAN", "program": "dft", "energy_above_hull_meV_per_atom": 0, "magnetic_order": "none"}, "notes_on_the_results": {"notes": ["In the vibration at 2404 cm⁻¹, with the largest move of an atom taken as 0.1 Å, the first-order changes of length include 0.00 to +0.11 Å for B–H (1.22 to 1.23 Å long).", "For the three strongest lines, the sites with at least 15% of the kinetic energy are: H2 (79%) and H3 (17%) in the Ag line at 2404 cm⁻¹; H1 (90%) in the Ag line at 2361 cm⁻¹; H3 (75%) in the Ag line at 2460 cm⁻¹. An element's sites are numbered in the structure's order.", "A separate calculation of its harmonic spectrum, by frozen waves, found no imaginary mode at its own wavevectors.", "The remaining notes are on the crystal's structure and ground state.", "The crystal's relaxation began in space group P6_3 with 50 atoms in the primitive cell, and ended within 0.03 Å of the higher symmetry of space group P6_3/m."]}, "run_times": {"this_property": ["r²SCAN DFPT Γ-point phonons, permittivity and Born charges with their ground state (50 atoms, 3×3×3 k-mesh, further k-points of its own for the field's response): 84 s on 16 vCPUs (AMD EPYC).", "r²SCAN DFPT Raman tensors and χ⁽²⁾ with their ground state (50 atoms, 2×2×2 k-mesh, 3×3×3 k-mesh for the density and further k-points of its own for the field's response): 58 s on 16 vCPUs (Intel Xeon).", "Together these used 38 vCPU-minutes."]}}